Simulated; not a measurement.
{"formula": "Zr4CO", "space_group": "P2/m", "property": "relaxed structure and formation energy", "method": {"name": "r²SCAN", "program": "dft", "known_error": "On alloys and other crystals with few anions or none in our tests, it missed measured formation enthalpies by 0.05 eV per atom and volumes by 1.5% on average. Its competing phases and elements may have used any of our builds. Put on one zero, their energies agreed within 0.13 meV per atom in nine of ten, but about one magnetic run in fifty ended in another state."}, "notes": ["A learned potential took the relaxation's first steps, and DFT finished it. No distortion of lower symmetry was looked for, except any that an order of spins or orbitals brings, so the crystal may be unstable against one.", "The hull is built from a list of measured and predicted phases of these elements, in the same method. Most of those were relaxed by a learned potential and then loosely by DFT, which in a few left the potential's cell as it was.", "In our tests the cohesive energies of 22 transition metals missed by 0.4 eV per atom on average, and a compound carries its elements' errors in proportion.", "The states at the Fermi level are averaged over about 0.1 eV.", "A label such as Zr1 counts that element's sites, in the structure's order.", "The formation energy is relative to ω-Zr (lower in r²SCAN than its usual form), graphite and O₂ molecules.", "Our list of phases has no other structure of this formula, so none was compared."], "caution": "Some of these results are doubtful; see the notes after them.", "values": {"formation_energy_eV_per_atom": -1.31, "energy_above_hull_meV_per_atom": 68, "cohesive_energy_eV_per_atom": 6.85, "band_gap_eV": 0.0, "states_at_fermi_level_per_eV_per_atom": 0.7, "unenhanced_sommerfeld_coefficient_mJ_per_K2_per_mol_of_atoms": 1.66, "density_g_per_cm3": 6.52, "volume_Å3_per_atom": 16.69, "magnetic_order": "ferromagnetic", "kind_of_order_is_decided_in_this_method": false, "net_moment_μB_per_formula_unit": 0.75, "dimensions_of_bonding": 3, "is_polar": false, "nearest_neighbours_Å": {"Zr–C": 2.27, "Zr–O": 2.32}, "neighbours": {"Zr1": "1 C at 2.27 Å, 2 O at 2.33 Å and 12 Zr at 3.23 to 3.38 Å", "Zr2": "2 C at 2.31 Å, 1 O at 2.32 Å and 12 Zr at 3.21 to 3.35 Å", "C": "6 Zr (2 at 2.27 and 4 at 2.31 Å) [CZr₆ octahedron]", "O": "6 Zr (2 at 2.32 and 4 at 2.33 Å) [OZr₆ octahedron]"}, "lowest_mixture_of_other_formulas": [{"formula": "Zr3O", "space_group": "R-3c", "share_of_atoms": 0.518, "formation_energy_eV_per_atom": -1.52, "structure_is_from": "the Materials Project"}, {"formula": "Zr3C2", "space_group": "Fddd", "share_of_atoms": 0.278, "formation_energy_eV_per_atom": -0.885, "structure_is_from": "OQMD"}, {"formula": "Zr6C3O2", "space_group": "C2/m", "share_of_atoms": 0.204, "formation_energy_eV_per_atom": -1.685, "structure_is_from": "Alexandria"}], "energy_above_that_mixture_meV_per_atom": 68}, "structure": {"cell": {"a": 5.304, "b": 3.318, "c": 5.691, "beta": 90.81}, "sites": [["Zr", "2m", 0.2469, 0, 0.6775], ["Zr", "2n", 0.2464, 0.5, 0.167], ["C", "1a", 0, 0, 0], ["O", "1f", 0, 0.5, 0.5]], "relaxed_in": "r²SCAN", "before_relaxation": {"source": "a calculated one from the Alexandria database", "space_group": "P2/m", "cell": {"a": 5.318, "b": 3.326, "c": 5.723, "beta": 90.48}, "sites": [["Zr", "2m", 0.2471, 0, 0.6766], ["Zr", "2n", 0.2475, 0.5, 0.1649], ["C", "1a", 0, 0, 0], ["O", "1f", 0, 0.5, 0.5]]}}, "notes_on_the_results": {"notes": ["Through its 1 C and 2 O, Zr1 shares edges with 3 Zr, and corners with 9 Zr (Zr–C/O–Zr 90 to 180°). Through its 2 C and 1 O, Zr2 shares edges with 3 Zr, and corners with 9 Zr (Zr–C/O–Zr 90 to 180°).", "The magnetic order is undecided, since the lowest states are too close to rank with confidence. DFT often gives a metal weak moments that the real one lacks, so this one's may not be real."]}, "run_times": {"relaxation_and_ground_state": ["The learned potential PET-MAD, first guess at the structure, which DFT may not use (6 atoms): 16 s on 4 vCPUs (AMD EPYC).", "r²SCAN single point, 9 runs (6 atoms): from 6 s (320 k-points, light settings) to 20 s (320 k-points, spin-polarised, light settings) on 4 vCPUs (AMD EPYC), summing to 2.2 min.", "r²SCAN single point, 3 runs (spin-polarised): from 12 s (12 atoms, 180 k-points, light settings) to 15 s (6 atoms, 900 k-points) on 16 vCPUs (AMD EPYC), summing to 40 s.", "r²SCAN relaxation (6 atoms, 400 k-points, spin-polarised, 7 steps): 19 s on 16 vCPUs (AMD EPYC).", "r²SCAN single point with band energies (6 atoms, 900 k-points, bands at 572 k-points, spin-polarised): 21 s on 16 vCPUs (AMD EPYC).", "Together these used 31 vCPU-minutes."]}}